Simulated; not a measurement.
{"formula": "CeCo2As2", "space_group": "I4/mmm", "property": "magnetocrystalline anisotropy and orbital moments", "method": {"name": "r²SCAN with spin–orbit coupling, by second variation with a local stand-in for r²SCAN's exchange–correlation kernel in the spins' response", "program": "dft", "known_error": "Our tests hardly cover such a crystal, and so don't give its error."}, "notes": ["None of the figures below is given as a value, since its Ce has a 4f moment, which semilocal functionals spread into a band, so that in our tests on CeRh₃B₂ and CePd₂Al₃, of three such metals, PBE's easy direction was wrong.", "The finest k-mesh has 4,096 points, with 57 empty bands and a smearing of 0.1 eV.", "In the calculated order, spins are parallel out to 2.87 Å, and opposed in all of the Ce–Co pairs at 3.23 Å and in none of the Ce–Ce pairs at 4.06 Å. The real crystal's pattern can be another.", "The remaining notes are on the crystal's structure and ground state.", "A real form can lie above another if it is made at high pressure or temperature. DFT can also misrank two forms, as r²SCAN puts rutile above anatase, and hcp Co above bcc.", "r²SCAN leaves the 4f electron of trivalent Ce at the Fermi level, which can make an insulator a metal. A partly filled 4f shell has several states in r²SCAN, and a calculation can end in one that is up to 0.1 eV per atom above the lowest. r²SCAN puts the magnetic metals Cr, Fe and Co too low in energy beside many of their compounds, so one that has been made can seem unstable, most of all where that element is among its competing phases.", "r²SCAN can give a metal moments that are too large, or that the real one lacks, and can choose the wrong order."], "caution": "The crystal's structure or ground state is in some doubt; see the notes after the results.", "structure": {"cell": {"a": 4.065, "c": 10.032}, "sites": [["Ce", "2a", 0, 0, 0], ["Co", "4d", 0, 0.5, 0.25], ["As", "4e", 0, 0, 0.3641]], "relaxed_in": "r²SCAN", "starting_structure": "a calculated one from the Materials Project"}, "values": {"anisotropy_constant_MJ_per_m3": null}, "ground_state": {"method": "r²SCAN", "program": "dft", "energy_above_hull_meV_per_atom": 41, "magnetic_order": "ferrimagnetic", "kind_of_order_is_decided_in_this_method": false}, "notes_on_the_results": {"notes": ["Spin–orbit coupling is added to the collinear state by second variation. In r²SCAN the spin moments within atomic spheres are Ce −0.84, Co 1.19, As 0.03 μB. The net spin moment gives μ₀M = 0.20 T. The magnetic atoms are taken to be those of Ce and Co.", "The spins come out lying in the plane at right angles to c. Along c they cost 0.0341 meV per magnetic atom more, so K = −0.198 MJ/m³, to within about 0.110 from the k-points and their smearing.", "Orbital moments within atomic spheres, in second variation, with the spins along c and then along a, and positive where parallel to the atom's spin: Ce −0.228 and −0.212; Co 0.053 and 0.053 μB.", "The remaining notes are on the crystal's structure and ground state.", "Another structure of this formula, one built by analogy with a form of ThCo₂As₂, in space group P4/nmm, lies 18 meV per atom below the crystal.", "The magnetic order is undecided, since the lowest states are too close to rank with confidence."]}, "run_times": {"this_property": ["r²SCAN single point with force-theorem magnetic anisotropy (5 atoms, 512 k-points, spin-polarised): 68 s on 4 vCPUs (AMD EPYC).", "r²SCAN single point with force-theorem magnetic anisotropy (5 atoms, 512 k-points, 4,096-point k-mesh for the non-self-consistent bands, spin-polarised): 52 s on 16 vCPUs (AMD EPYC).", "pymatgen, Ewald sums of magnetic dipoles: 1 s on 4 vCPUs (Intel Xeon).", "Together these used 18 vCPU-minutes."]}}